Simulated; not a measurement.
{"formula": "HfPd9Bi2", "space_group": "P4/mmm", "property": "plasma frequency and Fermi velocity", "method": {"name": "r²SCAN", "program": "The DFT code and BoltzTraP2 26.3.1", "known_error": "In our tests on 28 metals, its plasma frequencies missed the measured ones by 13% in the median and were mostly too high, most of all in the magnets Fe and FeSn, at 1.7 and 2.6 times the measured."}, "notes": ["BoltzTraP2 interpolated the bands from 1683 irreducible k-points. The sums over the Fermi surface are at 300 K, without spin–orbit coupling. The plasma frequency is Drude's, unscreened. All electrons are taken to have one mean free path λ, which isn't calculated. Correlations that make electrons heavier are left out."], "values": {"plasma_frequency_eV": 3.25, "rms_fermi_velocity_1e5_m_per_s": 3.21, "resistivity_times_mean_free_path_1e-16_ohm_m2": 16.8, "lowest_plasma_frequency_eV": 2.35, "highest_plasma_frequency_eV": 3.61, "resistivity_times_mean_free_path_along_best_axis_1e-16_ohm_m2": 13.6, "resistivity_times_mean_free_path_along_worst_axis_1e-16_ohm_m2": 31.8}, "structure": {"cell": {"a": 4.056, "c": 12.24}, "sites": [["Hf", "1a", 0, 0, 0], ["Pd", "1c", 0.5, 0.5, 0], ["Pd", "2e", 0, 0.5, 0.5], ["Pd", "2h", 0.5, 0.5, 0.3285], ["Pd", "4i", 0, 0.5, 0.1559], ["Bi", "2g", 0, 0, 0.3322]], "relaxed_in": "r²SCAN", "starting_structure": "a calculated one from the Alexandria database"}, "ground_state": {"method": "r²SCAN", "program": "dft", "energy_above_hull_meV_per_atom": 20, "magnetic_order": "none"}, "notes_on_the_results": {"notes": ["The plasma frequency is 3.61 eV in the ab plane and 2.35 along c, with a root mean square of 3.25. On their own k-mesh, these sums have 0.66 states per eV and atom at the Fermi level.", "The resistivity times λ is 13.6 × 10⁻¹⁶ Ω m² in the ab plane and 31.8 along c, with a harmonic mean of 16.8."]}, "run_times": {"this_property": ["r²SCAN single point with band energies (12 atoms, 256 k-points, bands at 50 k-points): 34 s on 4 vCPUs (AMD EPYC).", "r²SCAN single point with band energies, 9 runs (12 atoms, 256 k-points): from 14 s (bands at 112 k-points) to 41 s (bands at 841 k-points) on 16 vCPUs (AMD EPYC), summing to 4.6 min.", "BoltzTraP2, band interpolation and Boltzmann transport, 5 runs (12 atoms, 6 bands): from 3 s (50 irreducible k-points) to 27 s (1,683 irreducible k-points) on 4 vCPUs (AMD EPYC), summing to 44 s.", "Together these used 79 vCPU-minutes."]}}